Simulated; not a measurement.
{"formula": "Hf2TiNi2Pd2As4", "space_group": "Pm", "property": "relaxed structure and formation energy", "method": {"name": "r²SCAN", "program": "dft", "known_error": "On compounds other than oxides and halides in our tests, it missed measured formation enthalpies by 0.06 eV per atom and volumes by 1.6% on average. Its competing phases and elements may have used any of our builds. Put on one zero, their energies agreed within 0.13 meV per atom in nine of ten, but about one magnetic run in fifty ended in another state."}, "notes": ["A learned potential took the relaxation's first steps, and DFT finished it. No distortion of lower symmetry was looked for, except any that an order of spins or orbitals brings, so the crystal may be unstable against one.", "The values with spin–orbit coupling rest on a further run, with no atom moved. All the others leave it out.", "The hull is built from a list of measured and predicted phases of these elements, in the same method. Most of those were relaxed by a learned potential and then loosely by DFT, which in a few left the potential's cell as it was.", "In our tests the cohesive energies of 22 transition metals missed by 0.4 eV per atom on average, and a compound carries its elements' errors in proportion.", "The states at the Fermi level are averaged over about 0.1 eV.", "A label such as Hf1 counts that element's sites, in the structure's order.", "The formation energy is relative to hcp Hf, ω-Ti (lower in r²SCAN than its usual form), ferromagnetic fcc Ni, fcc Pd (ferromagnetic in r²SCAN, unlike the real metal; the moments lower that metal by about 10 meV per Pd atom) and black As (not its usual form).", "Our list of phases has no other structure of this formula, so none was compared."], "values": {"formation_energy_eV_per_atom": -0.771, "energy_above_hull_meV_per_atom": 40, "cohesive_energy_eV_per_atom": 4.99, "band_gap_eV": 0.0, "states_at_fermi_level_per_eV_per_atom": 0.1, "unenhanced_sommerfeld_coefficient_mJ_per_K2_per_mol_of_atoms": 0.23, "density_g_per_cm3": 9.52, "volume_Å3_per_atom": 16.41, "magnetic_order": "none", "formation_energy_with_spin_orbit_eV_per_atom": -0.77, "band_gap_with_spin_orbit_eV": 0.0, "states_at_fermi_level_with_spin_orbit_per_eV_per_atom": 0.1, "dimensions_of_bonding": 3, "is_polar": true, "nearest_neighbours_Å": {"Ni–As": 2.39, "Pd–As": 2.45, "Ti–As": 2.51, "Hf–As": 2.7}, "neighbours": {"Hf1": "5 As (2 at 2.70, 1 at 2.80 and 2 at 2.82 Å), 3 Pd (1 at 2.81 and 2 at 2.97 Å), 3 Ni (2 at 2.92 and 1 at 3.06 Å), 2 Ti at 3.34 and 3.35 Å and 2 Hf at 3.41 Å", "Hf2": "5 As (1 at 2.74, 2 at 2.77 and 2 at 2.82 Å), 3 Ni (1 at 2.84 and 2 at 2.87 Å), 3 Pd (2 at 2.88 and 1 at 3.15 Å) and 2 Hf at 3.41 Å [1 more As at 3.76 Å]", "Ti": "5 As (1 at 2.51, 2 at 2.60 and 2 at 2.71 Å), 3 Ni (2 at 2.93 and 1 at 2.94 Å), 3 Pd (2 at 2.95 and 1 at 3.20 Å) and 2 Hf at 3.34 and 3.35 Å", "Ni1": "4 As (1 at 2.40, 2 at 2.46 and 1 at 2.53 Å), 2 Pd at 2.81 Å, 3 Hf (2 at 2.87 and 1 at 3.06 Å) and 1 Ti at 2.94 Å", "Ni2": "4 As (1 at 2.39, 2 at 2.50 and 1 at 2.66 Å), 2 Pd at 2.68 Å, 3 Hf (1 at 2.84 and 2 at 2.92 Å) and 2 Ti at 2.93 Å [NiAs₄ tetrahedron, uneven bonds, angles 98 to 116°]", "Pd1": "4 As (1 at 2.46, 2 at 2.49 and 1 at 2.61 Å), 2 Ni at 2.68 Å, 3 Hf (1 at 2.81 and 2 at 2.88 Å) and 1 Ti at 3.20 Å [PdAs₄ tetrahedron, angles 100 to 118°]", "Pd2": "4 As (2 at 2.45 and 2 at 2.51 Å), 2 Ni at 2.81 Å, 2 Ti at 2.95 Å and 3 Hf (2 at 2.97 and 1 at 3.15 Å)", "As1": "3 Ni (1 at 2.40 and 2 at 2.50 Å), 1 Ti at 2.51 Å, 1 Pd at 2.61 Å and 2 Hf at 2.82 Å", "As2": "3 Pd (2 at 2.45 and 1 at 2.46 Å), 1 Ni at 2.53 Å and 3 Hf (2 at 2.77 and 1 at 2.80 Å)", "As3": "3 Ni (1 at 2.39 and 2 at 2.46 Å), 1 Pd at 2.51 Å, 3 Hf (2 at 2.70 and 1 at 2.74 Å) and 2 Ti at 2.71 Å", "As4": "3 Pd (2 at 2.49 and 1 at 2.51 Å), 2 Ti at 2.60 Å, 1 Ni at 2.66 Å and 2 Hf at 2.82 Å"}, "shortest_distances_of_other_pairs_Å": {"Ti–Ti": 3.81, "Ni–Ni": 3.81, "Pd–Pd": 3.81}, "lowest_mixture_of_other_formulas": [{"formula": "Hf3Pd4As4", "space_group": "Pm", "share_of_atoms": 0.43, "formation_energy_eV_per_atom": -0.847, "structure_is_from": "OQMD"}, {"formula": "Ti3Ni4As4", "space_group": "Pm", "share_of_atoms": 0.333, "formation_energy_eV_per_atom": -0.76, "structure_is_from": "OQMD"}, {"formula": "Hf3Ni3As4", "space_group": "I-43d", "share_of_atoms": 0.199, "formation_energy_eV_per_atom": -0.851, "structure_is_from": "Alexandria"}, {"formula": "HfPd5As", "space_group": "P4/mmm", "share_of_atoms": 0.034, "formation_energy_eV_per_atom": -0.684, "structure_is_from": "Alexandria"}, {"formula": "NiPd2As2", "space_group": "Ibam", "share_of_atoms": 0.004, "formation_energy_eV_per_atom": -0.381, "structure_is_by_analogy": true}], "energy_above_that_mixture_meV_per_atom": 40}, "structure": {"cell": {"a": 6.38, "b": 3.806, "c": 7.434, "beta": 90.15}, "sites": [["Hf", "1a", 0, 0, 0], ["Hf", "1b", 0.0808, 0.5, 0.374], ["Ti", "1a", 0.5004, 0, 0.8654], ["Ni", "1a", 0.384, 0, 0.2477], ["Ni", "1b", 0.18, 0.5, 0.7466], ["Pd", "1a", 0.9176, 0, 0.6281], ["Pd", "1b", 0.6767, 0.5, 0.1294], ["As", "1a", 0.3199, 0, 0.5654], ["As", "1a", 0.7723, 0, 0.3208], ["As", "1b", 0.2927, 0.5, 0.0539], ["As", "1b", 0.7686, 0.5, 0.8017]], "relaxed_in": "r²SCAN", "before_relaxation": {"source": "a calculated one from the Open Quantum Materials Database", "space_group": "Pm", "cell": {"a": 6.376, "b": 3.834, "c": 7.491, "beta": 90.16}, "sites": [["Hf", "1a", 0, 0, 0], ["Hf", "1b", 0.0818, 0.5, 0.3739], ["Ti", "1a", 0.5008, 0, 0.8677], ["Ni", "1a", 0.3854, 0, 0.2481], ["Ni", "1b", 0.1806, 0.5, 0.7462], ["Pd", "1a", 0.9164, 0, 0.6281], ["Pd", "1b", 0.6799, 0.5, 0.1295], ["As", "1a", 0.3235, 0, 0.5662], ["As", "1a", 0.7718, 0, 0.3215], ["As", "1b", 0.2934, 0.5, 0.054], ["As", "1b", 0.7667, 0.5, 0.7999]]}}, "notes_on_the_results": {"notes": ["Through its 5 As, Hf1 shares edges with 4 Hf, 2 Ti, 3 Ni and 3 Pd, and corners with 4 Ti, 3 Ni and 5 Pd. Through its 5 As, Hf2 shares edges with 4 Hf, 3 Ni and 3 Pd, and corners with 4 Ti, 5 Ni and 3 Pd. Through its 5 As, Ti shares edges with 2 Hf, 2 Ti, 3 Ni and 3 Pd, and corners with 8 Hf, 5 Ni and 3 Pd. Through its 4 As, Ni1 shares edges with 3 Hf, 1 Ti and 2 Pd, and corners with 5 Hf, 3 Ti, 6 Ni (Ni–As–Ni 102 to 129°) and 2 Pd. Through its 4 As, Ni2 shares edges with 3 Hf, 2 Ti and 2 Pd, and corners with 3 Hf, 2 Ti, 6 Ni (Ni–As–Ni 99 to 129°) and 2 Pd. Through its 4 As, Pd1 shares edges with 3 Hf, 1 Ti and 2 Ni, and corners with 3 Hf, 3 Ti, 2 Ni and 6 Pd (Pd–As–Pd 100 to 129°). Through its 4 As, Pd2 shares edges with 3 Hf, 2 Ti and 2 Ni, and corners with 5 Hf, 2 Ni and 6 Pd (Pd–As–Pd 102 to 129°).", "No lower state came from starting with parallel or opposed spins.", "It has no gap, as the valence and conduction bands overlap, by at least 0.22 eV.", "With spin–orbit coupling it has no gap, as the valence and conduction bands overlap by at least 0.18 eV. Without it there is none, as they overlap by at least 0.22 eV. The two overlaps come from different k-points, so a change in them needn't all be the coupling's."]}, "run_times": {"relaxation_and_ground_state": ["The learned potential PET-OMat, first guess at the structure, which DFT may not use (11 atoms): 12 s on 4 vCPUs (AMD EPYC).", "r²SCAN single point, 4 runs (11 atoms): from 45 s to 82 s (both of those: 192 k-points, light settings) on 4 vCPUs (Intel Xeon), summing to 4.1 min.", "r²SCAN single point, 8 runs: from 25 s (11 atoms, 192 k-points, spin-polarised, light settings) to 73 s (22 atoms, 90 k-points, spin-polarised, light settings) on 16 vCPUs (Intel Xeon), summing to 6.5 min.", "r²SCAN relaxation (11 atoms, 210 k-points, 5 steps): 26 s on 16 vCPUs (Intel Xeon).", "r²SCAN single point with band energies, 2 runs (11 atoms, 240 k-points): 54 s (bands at 347 k-points) and 1.9 min (bands at 1,148 k-points) on 16 vCPUs (Intel Xeon).", "r²SCAN single point with band energies (11 atoms, 240 k-points, bands at 20 k-points): 1.8 min on 4 vCPUs (Intel Xeon).", "r²SCAN single point with density of states (11 atoms, 96 k-points, 768-point k-mesh for the density of states): 35 s on 16 vCPUs (Intel Xeon).", "r²SCAN+SOC single point with density of states (11 atoms, 96 k-points, 768-point k-mesh for the density of states): 3.2 min on 16 vCPUs (Intel Xeon).", "r²SCAN+SOC single point with band energies (11 atoms, 96 k-points, bands at 15 k-points): 73 s on 16 vCPUs (Intel Xeon).", "Together these used 4.3 vCPU-hours."]}}